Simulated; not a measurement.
{"formula": "C26H34I2N6Ni", "space_group": "P-1", "property": "electric field gradients and quadrupole couplings", "method": {"name": "r²SCAN+rVV10", "program": "our DFT code", "known_error": "In our tests on 74 crystals, 83 quadrupole couplings of various elements lay typically 10% from the measured ones, and within 25% four times in five, though small ones can be far off."}, "notes": ["The gradients are for atoms at rest. Vzz is the tensor's principal value of largest size. A coupling is the size of eQVzz/h, for the isotope's tabulated quadrupole moment Q (Stone, IAEA, INDC(NDS)-0833, 2021). A site's number counts its element's sites in the structure's order.", "Spin–orbit coupling is left out, which can move the gradients at and beside I. In our tests it moved some heavy elements' by next to nothing, and Bi's in Bi₂Se₃ by over half.", "The gradient at Ni is less sure than the known error says. In our repeats of gradients over 0.3 × 10²¹ V/m² that passed our other checks, our DFT code's and VASP's sizes differed by over a quarter at 17 of 48 sites of Ni and 12 of 44 of Ir, against 4% of all others.", "Our tests had no ²H, and no ¹⁴N in a molecule. Where water or a CH₃, NH₃ or NH₄ group turns, a measured coupling is an average, and can be far smaller.", "The remaining notes are on the crystal's structure and ground state.", "In a crystal of molecules, the gap in r²SCAN+rVV10 was typically 35 to 45% narrower than by G₀W₀ in our tests."], "caution": "Some of these results are doubtful; see the notes after them.", "values": {"sites": {"N1": {"Vzz_1e21_V_per_m2": 4.81, "asymmetry": 0.98, "isotope": "14N", "quadrupole_coupling_size_MHz": 2.38, "highest_NQR_line_MHz": 2.37}, "N2": {"Vzz_1e21_V_per_m2": -4.63, "asymmetry": 0.74, "isotope": "14N", "quadrupole_coupling_size_MHz": 2.29, "highest_NQR_line_MHz": 2.14}, "N3": {"Vzz_1e21_V_per_m2": 8.13, "asymmetry": 0.6, "isotope": "14N", "quadrupole_coupling_size_MHz": 4.02, "highest_NQR_line_MHz": 3.62}, "H1": {"Vzz_1e21_V_per_m2": 2.88, "asymmetry": 0.06, "isotope": "2H", "quadrupole_coupling_size_MHz": 0.199, "highest_NQR_line_MHz": 0.152}, "H2": {"Vzz_1e21_V_per_m2": 2.88, "asymmetry": 0.05, "isotope": "2H", "quadrupole_coupling_size_MHz": 0.199, "highest_NQR_line_MHz": 0.152}, "H3": {"Vzz_1e21_V_per_m2": 2.84, "asymmetry": 0.07, "isotope": "2H", "quadrupole_coupling_size_MHz": 0.196, "highest_NQR_line_MHz": 0.151}, "H4": {"Vzz_1e21_V_per_m2": 2.78, "asymmetry": 0.07, "isotope": "2H", "quadrupole_coupling_size_MHz": 0.192, "highest_NQR_line_MHz": 0.147}, "H5": {"Vzz_1e21_V_per_m2": 2.86, "asymmetry": 0.05, "isotope": "2H", "quadrupole_coupling_size_MHz": 0.198, "highest_NQR_line_MHz": 0.151}, "H6": {"Vzz_1e21_V_per_m2": 2.68, "asymmetry": 0.08, "isotope": "2H", "quadrupole_coupling_size_MHz": 0.185, "highest_NQR_line_MHz": 0.142}, "H7": {"Vzz_1e21_V_per_m2": 2.7, "asymmetry": 0.08, "isotope": "2H", "quadrupole_coupling_size_MHz": 0.187, "highest_NQR_line_MHz": 0.144}, "H8": {"Vzz_1e21_V_per_m2": 2.7, "asymmetry": 0.07, "isotope": "2H", "quadrupole_coupling_size_MHz": 0.187, "highest_NQR_line_MHz": 0.143}, "H9": {"Vzz_1e21_V_per_m2": 2.8, "asymmetry": 0.03, "isotope": "2H", "quadrupole_coupling_size_MHz": 0.193, "highest_NQR_line_MHz": 0.146}, "H10": {"Vzz_1e21_V_per_m2": 2.71, "asymmetry": 0.02, "isotope": "2H", "quadrupole_coupling_size_MHz": 0.187, "highest_NQR_line_MHz": 0.141}, "H11": {"Vzz_1e21_V_per_m2": 2.78, "asymmetry": 0.08, "isotope": "2H", "quadrupole_coupling_size_MHz": 0.192, "highest_NQR_line_MHz": 0.148}, "H12": {"Vzz_1e21_V_per_m2": 2.74, "asymmetry": 0.02, "isotope": "2H", "quadrupole_coupling_size_MHz": 0.189, "highest_NQR_line_MHz": 0.143}, "H13": {"Vzz_1e21_V_per_m2": 2.81, "asymmetry": 0.02, "isotope": "2H", "quadrupole_coupling_size_MHz": 0.194, "highest_NQR_line_MHz": 0.146}, "H14": {"Vzz_1e21_V_per_m2": 2.66, "asymmetry": 0.02, "isotope": "2H", "quadrupole_coupling_size_MHz": 0.184, "highest_NQR_line_MHz": 0.139}, "H15": {"Vzz_1e21_V_per_m2": 2.69, "asymmetry": 0.02, "isotope": "2H", "quadrupole_coupling_size_MHz": 0.186, "highest_NQR_line_MHz": 0.14}, "H16": {"Vzz_1e21_V_per_m2": 2.82, "asymmetry": 0.03, "isotope": "2H", "quadrupole_coupling_size_MHz": 0.195, "highest_NQR_line_MHz": 0.148}, "H17": {"Vzz_1e21_V_per_m2": 2.74, "asymmetry": 0.07, "isotope": "2H", "quadrupole_coupling_size_MHz": 0.189, "highest_NQR_line_MHz": 0.145}, "Ni": {"Vzz_1e21_V_per_m2": -11.4, "asymmetry": 0.92, "isotope": "61Ni", "quadrupole_coupling_size_MHz": 44.8, "highest_NQR_line_MHz": 25.3}, "C1": {"Vzz_1e21_V_per_m2": 2.95, "asymmetry": 0.17}, "C2": {"Vzz_1e21_V_per_m2": 3.07, "asymmetry": 0.1}, "C3": {"Vzz_1e21_V_per_m2": 2.88, "asymmetry": 0.17}, "C4": {"Vzz_1e21_V_per_m2": 2.95, "asymmetry": 0.16}, "C5": {"Vzz_1e21_V_per_m2": 3.16, "asymmetry": 0.07}, "C6": {"Vzz_1e21_V_per_m2": 2.19, "asymmetry": 0.79}, "C7": {"Vzz_1e21_V_per_m2": -4.59, "asymmetry": 0.43}, "C8": {"Vzz_1e21_V_per_m2": -2.27, "asymmetry": 0.74}, "C9": {"Vzz_1e21_V_per_m2": 3.8, "asymmetry": 0.14}, "C10": {"Vzz_1e21_V_per_m2": 4.14, "asymmetry": 0.11}, "C11": {"Vzz_1e21_V_per_m2": 0.96, "asymmetry": 0.71}, "C12": {"Vzz_1e21_V_per_m2": 0.64, "asymmetry": 0.88}, "C13": {"Vzz_1e21_V_per_m2": 0.46, "asymmetry": 0.4}, "I": {"Vzz_1e21_V_per_m2": 49.8, "asymmetry": 0.25, "Vzz_axis": "towards a neighbouring Ni", "isotope": "127I", "quadrupole_coupling_size_MHz": 828, "highest_NQR_line_MHz": 245}}}, "structure": {"cell": {"a": 8.664, "b": 9.575, "c": 9.348, "alpha": 77.95, "beta": 89.49, "gamma": 64.9}, "sites": [["N", "2i", 0.2609, 0.7069, 0.1659], ["N", "2i", 0.3036, 0.5241, 0.0613], ["N", "2i", 0.3541, 0.5526, 0.1797], ["H", "2i", 0.0667, 0.09, 0.4999], ["H", "2i", 0.0614, 0.5429, 0.3239], ["H", "2i", 0.0877, 0.4357, 0.9049], ["H", "2i", 0.0879, 0.8884, 0.7333], ["H", "2i", 0.1418, 0.3044, 0.5285], ["H", "2i", 0.1748, 0.8945, 0.2641], ["H", "2i", 0.2672, 0.7057, 0.3871], ["H", "2i", 0.3065, 0.2995, 0.0926], ["H", "2i", 0.3514, 0.7671, 0.5824], ["H", "2i", 0.3585, 0.9902, 0.3857], ["H", "2i", 0.3858, 0.3626, 0.9276], ["H", "2i", 0.4187, 0.1104, 0.605], ["H", "2i", 0.4258, 0.3389, 0.4173], ["H", "2i", 0.4612, 0.8535, 0.1808], ["H", "2i", 0.4432, 0.3313, 0.6913], ["H", "2i", 0.4883, 0.8392, 0.6436], ["H", "2i", 0.5099, 0.3029, 0.0994], ["Ni", "1a", 0, 0, 0], ["C", "2i", 0.0321, 0.1935, 0.4103], ["C", "2i", 0.0297, 0.4475, 0.3127], ["C", "2i", 0.0561, 0.5402, 0.8175], ["C", "2i", 0.0529, 0.7954, 0.7197], ["C", "2i", 0.0745, 0.3145, 0.4269], ["C", "2i", 0.098, 0.6619, 0.8356], ["C", "2i", 0.1516, 0.7823, 0.0418], ["C", "2i", 0.1812, 0.6577, 0.9724], ["C", "2i", 0.2816, 0.7768, 0.2847], ["C", "2i", 0.3814, 0.3616, 0.0439], ["C", "2i", 0.4513, 0.7881, 0.2886], ["C", "2i", 0.465, 0.8716, 0.4067], ["C", "2i", 0.4696, 0.7801, 0.5619], ["I", "2i", 0.2263, 0.0708, 0.8847]], "relaxed_in": "r²SCAN+rVV10", "starting_structure": "a measured one from the Crystallography Open Database"}, "ground_state": {"method": "r²SCAN+rVV10", "program": "our DFT code", "energy_above_hull_meV_per_atom": 194, "magnetic_order": "none"}, "notes_on_the_results": {"notes": ["By Löwdin's projections, I's p orbital along the axis of Vzz holds 1.57 electrons, and the two across it 1.94 each on average. These counts move charge from anions to cations, so they compare only between sites with like neighbours, and to about 0.03 electron. In our tests such counts followed large changes of a gradient, but not always those of about 10%.", "Where the asymmetry is near 1, Vzz's sign and axis say little."]}, "run_times": {"this_property": ["Our DFT code, r²SCAN+rVV10 single point with electric field gradients (69 atoms, 64 k-points): 84 s on 16 vCPUs (Intel Xeon).", "Our DFT code, r²SCAN+rVV10 single point (69 atoms, 64 k-points): 78 s on 16 vCPUs (Intel Xeon).", "Together these used 43 vCPU-minutes."]}}